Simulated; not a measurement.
{"formula": "RbOH·H2O", "space_group": "Cmc2_1", "property": "self-trapping of a carrier as a small polaron", "of": {"carrier": "electron"}, "method": {"name": "r²SCAN supercell at one k-point, searched from several distortions in PBEsol, with the carrier's self-interaction avoided by taking its energy from an orbital of the distorted, neutral cell and its forces from a run with a twentieth of it", "program": "VASP 6.6.1, with our DFT code for the permittivities", "known_error": "In 34 cases in oxides and halides, of which only three were free holes, it agreed with measurement on whether a carrier traps itself."}, "notes": ["A starting distortion around a single atom was calculated for Rb, and for no other element.", "Only a few of the crystal's bonds and sites were distorted, so a trap elsewhere isn't ruled out.", "The remaining notes are on the crystal's structure and ground state.", "The gap in r²SCAN is typically 20 to 30% too narrow, by our tests."], "caution": "Some of these results are doubtful; see the notes after them.", "structure": {"cell": {"a": 4.225, "b": 10.909, "c": 5.973}, "sites": [["Rb", "4a", 0, 0.1526, 0], ["O", "4a", 0, 0.1592, 0.4905], ["O", "4a", 0, 0.4666, 0.1015], ["H", "4a", 0, 0.4892, 0.2582], ["H", "8b", 0.1914, 0.1088, 0.5355]], "relaxed_in": "r²SCAN", "starting_structure": "a calculated one from the Materials Project"}, "values": {"trapping_energy_eV": 0.0}, "ground_state": {"method": "r²SCAN", "program": "our DFT code", "energy_above_hull_meV_per_atom": 0, "magnetic_order": "none"}, "notes_on_the_results": {"notes": ["The supercell has 72 atoms, and its images lie 10.3 Å apart. In that cell, at one mean-value k-point, away from Γ, VASP relaxed two starting distortions with PBEsol, in which none bound the electron, and then the likeliest of them with r²SCAN. In r²SCAN, at that k-point, the undistorted cell's lowest empty orbital is 61% on Rb, 29% on O and 10% on H, counting only what lies within spheres about the atoms, which would miss much of it if it is s-like.", "No self-trapped electron was found. From the likeliest starting structure it spread too far to count as localised in both functionals, even when the forces that it exerts on the atoms were artificially increased. So the trapping energy is given as 0. A large polaron, wider than the cell, isn't ruled out.", "Another form of this crystal is 1 meV per atom lower, so this one may be unstable to a distortion that this supercell can't hold."]}, "run_times": {"this_property": ["Our DFT code, r²SCAN single point (12 atoms, 80 k-points): 7 s on 4 vCPUs (Intel Xeon).", "Our DFT code, r²SCAN DFPT Γ-point phonons, permittivity and Born charges with their ground state (12 atoms, 80 k-points, further k-points of its own for the field's response): 17 s on 16 vCPUs (AMD EPYC).", "pydefect, finite-size charge corrections: 3 s on 4 vCPUs (AMD EPYC)."]}}